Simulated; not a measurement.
{"formula": "HfZr2Ni3PdAs4", "space_group": "Pm", "property": "Bader charges", "method": {"name": "r²SCAN, with Bader's analysis of the density", "program": "our DFT code", "known_error": "In our tests on over 100 crystals, our DFT code's and VASP's mean charges of an element differed by 0.01 e in the median, and by about 0.3 e at most, in perchlorates, where our DFT code's match a calculation with all the electrons."}, "notes": ["Sites are numbered by element in the order of the structure's list, and are given only where an element's atoms differ by 0.05 e or more.", "A Bader charge is not an oxidation state: in a salt it's usually smaller, and in an alloy it also counts how the atoms share the space.", "Our own script averages the atoms' charges, and gives any maximum of the density on a bond between two like atoms of a non-metal or metalloid to those atoms.", "Electrons between the atoms, as in an electride, count as an atom's unless the density has a maximum there.", "The values leave out spin–orbit coupling."], "structure": {"cell": {"a": 6.451, "b": 3.827, "c": 7.4, "beta": 90.73}, "sites": [["Hf", "1a", 0, 0, 0], ["Zr", "1b", 0.0566, 0.5, 0.3698], ["Zr", "1b", 0.5568, 0.5, 0.5058], ["Ni", "1a", 0.3845, 0, 0.2417], ["Ni", "1a", 0.8846, 0, 0.6278], ["Ni", "1b", 0.679, 0.5, 0.1274], ["Pd", "1b", 0.1546, 0.5, 0.7535], ["As", "1a", 0.2742, 0, 0.5577], ["As", "1a", 0.7599, 0, 0.3068], ["As", "1b", 0.305, 0.5, 0.069], ["As", "1b", 0.7568, 0.5, 0.8159]], "relaxed_in": "r²SCAN", "starting_structure": "a calculated one from the Open Quantum Materials Database"}, "values": {"mean_charges_e": {"Hf": 1.72, "Zr": 1.59, "Ni": -0.17, "Pd": -0.51, "As": -0.97}, "charges_of_unlike_sites_e": {"Zr1": 1.56, "Zr2": 1.61, "Ni1": -0.18, "Ni2": -0.2, "Ni3": -0.13, "As1": -1.0, "As2": -1.24, "As3": -0.87, "As4": -0.78}, "mean_basin_volumes_Å3": {"Hf": 13.8, "Zr": 13.7, "Ni": 13.4, "Pd": 18.0, "As": 20.8}}, "ground_state": {"method": "r²SCAN", "program": "our DFT code", "energy_above_hull_meV_per_atom": 50, "magnetic_order": "none"}, "run_times": {"this_property": ["Our DFT code, r²SCAN single point with Bader charges (11 atoms, 480 k-points): 60 s on 16 vCPUs (Intel Xeon)."]}}